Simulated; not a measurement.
{"formula": "NiPt3Si4", "space_group": "P2_1/m", "property": "phonon spectrum", "method": {"name": "harmonic phonons by finite displacements in r²SCAN", "program": "The DFT code for the forces and phonopy 4.13 for the interpolation, with our own scripts for the force constants and sums", "known_error": "In our tests on crystals that r²SCAN makes metals without moments, the entropy at 298 K was typically 2% from the measured one and at worst 13% too low (13 crystals), the highest optical frequency at Γ, without any longitudinal shift, typically 4% and at worst 14% (14), and the zone's boundary wasn't tested."}, "notes": ["The force constants are from frozen waves at 12 distinct wavevectors, on a superlattice that is at least 10 Å across.", "The k-mesh stands for a supercell 43 Å across, and not the 48 or more that we aim at in a metal, to keep within our limits on one calculation's memory and time.", "The electrons are smeared by 0.15 eV, which weakens any anomaly that comes from the Fermi surface.", "The sums over the modes are given whether or not the crystal survives to each temperature, and leave out anharmonicity, thermal expansion and the electrons' part.", "The k-points can move a metal's low modes far: in our tests a denser mesh raised one by half in one metal, and made a large imaginary one real in another.", "An instability that the Fermi surface causes between the calculated wavevectors could be missed, as could a weak one to a uniform strain.", "The Debye temperature is that of a Debye spectrum with the same mean frequency, and can lie far from the usual one, which rests on the sound waves.", "The dispersion's lines are in the reciprocal axes of the conventional cell, and run from Γ up to the wave that doubles the primitive cell. A point with * is interpolated, which is least sure for the lowest branches, and can make a real mode imaginary.", "Wavevectors q are in the reciprocal axes of the conventional cell.", "The values leave out spin–orbit coupling."], "values": {"has_imaginary_modes": false, "highest_frequency_cm-1": 448, "optical_frequencies_at_gamma_cm-1": [45, 51, 58, 73, 76, 87, 91, 92, 95, 103, 115, 120, 123, 124, 147, 153, 170, 171, 177, 184, 200, 212, 216, 235, 246, 258, 277, 279, 281, 286, 293, 296, 306, 314, 319, 321, 321, 346, 346, 359, 370, 381, 404, 434, 440], "frequencies_at_zone_boundary_cm-1": {"q = (0, 0, 1/2)": [38, 39, 41, 45, 47, 58, 65, 73, 87, 91, 92, 94, 96, 103, 114, 123, 137, 149, 152, 171, 172, 178, 184, 200, 213, 220, 235, 246, 258, 278, 278, 280, 287, 292, 296, 306, 315, 320, 320, 321, 345, 348, 362, 368, 384, 406, 425, 448], "q = (1/2, 0, 0)": [50, 58, 63, 66, 67, 75, 90, 92, 93, 95, 99, 106, 111, 115, 117, 127, 129, 133, 137, 141, 154, 166, 172, 197, 209, 213, 246, 257, 260, 269, 277, 286, 287, 290, 293, 306, 309, 320, 322, 324, 335, 352, 368, 371, 375, 412, 426, 437], "q = (1/2, 0, 1/2)": [56, 56, 60, 63, 73, 78, 84, 91, 91, 92, 97, 103, 113, 119, 121, 128, 130, 132, 138, 139, 152, 169, 171, 197, 209, 213, 249, 257, 260, 273, 277, 286, 288, 289, 293, 306, 312, 317, 323, 323, 337, 358, 361, 374, 376, 412, 430, 435], "q = (0, 1/2, 1/2)": [77, 77, 88, 88, 90, 90, 96, 96, 106, 106, 108, 108, 125, 125, 136, 136, 156, 156, 175, 175, 179, 179, 188, 188, 196, 196, 241, 241, 243, 243, 292, 292, 316, 316, 321, 321, 333, 333, 345, 345, 360, 360, 379, 379, 393, 393, 411, 411], "q = (0, 1/2, 0)": [77, 77, 85, 85, 90, 90, 92, 92, 105, 105, 118, 118, 122, 122, 135, 135, 155, 155, 174, 174, 179, 179, 189, 189, 196, 196, 241, 241, 243, 243, 292, 292, 316, 316, 322, 322, 333, 333, 346, 346, 359, 359, 378, 378, 392, 392, 413, 413], "q = (1/2, 1/2, 0)": [85, 85, 87, 87, 95, 95, 102, 102, 110, 110, 117, 117, 121, 121, 124, 124, 137, 137, 151, 151, 163, 163, 175, 175, 192, 192, 229, 229, 234, 234, 286, 286, 323, 323, 329, 329, 340, 340, 349, 349, 356, 356, 373, 373, 390, 390, 404, 404], "q = (1/2, 1/2, 1/2)": [85, 85, 92, 92, 92, 92, 99, 99, 108, 108, 117, 117, 123, 123, 126, 126, 136, 136, 151, 151, 163, 163, 174, 174, 192, 192, 229, 229, 234, 234, 286, 286, 323, 323, 329, 329, 339, 339, 348, 348, 357, 357, 374, 374, 389, 389, 404, 404]}, "dispersion_cm-1": {"(ζ, 0, 0)": {"ζ = 0": [0, 0, 0, 45, 51, 58, 73, 76, 87, 91, 92, 95, 103, 115, 120, 123, 124, 147, 153, 170, 171, 177, 184, 200, 212, 216, 235, 246, 258, 277, 279, 281, 286, 293, 296, 306, 314, 319, 321, 321, 346, 346, 359, 370, 381, 404, 434, 440], "ζ = 1/4*": [35, 43, 52, 58, 62, 67, 78, 80, 87, 89, 91, 101, 105, 118, 119, 121, 125, 142, 149, 163, 165, 171, 177, 201, 209, 212, 240, 251, 259, 274, 279, 281, 288, 292, 294, 306, 312, 318, 321, 322, 340, 351, 361, 374, 378, 406, 431, 438], "ζ = 1/2": [50, 58, 63, 66, 67, 75, 90, 92, 93, 95, 99, 106, 111, 115, 117, 127, 129, 133, 137, 141, 154, 166, 172, 197, 209, 213, 246, 257, 260, 269, 277, 286, 287, 290, 293, 306, 309, 320, 322, 324, 335, 352, 368, 371, 375, 412, 426, 437]}, "(0, ζ, 0)": {"ζ = 0": [0, 0, 0, 45, 51, 58, 73, 76, 87, 91, 92, 95, 103, 115, 120, 123, 124, 147, 153, 170, 171, 177, 184, 200, 212, 216, 235, 246, 258, 277, 279, 281, 286, 293, 296, 306, 314, 319, 321, 321, 346, 346, 359, 370, 381, 404, 434, 440], "ζ = 1/4": [54, 65, 67, 72, 77, 80, 83, 85, 89, 89, 99, 109, 110, 119, 130, 138, 139, 146, 155, 174, 175, 178, 179, 194, 204, 207, 228, 237, 254, 264, 296, 296, 299, 312, 312, 317, 330, 330, 333, 334, 349, 357, 366, 374, 380, 380, 422, 423], "ζ = 1/2": [77, 77, 85, 85, 90, 90, 92, 92, 105, 105, 118, 118, 122, 122, 135, 135, 155, 155, 174, 174, 179, 179, 189, 189, 196, 196, 241, 241, 243, 243, 292, 292, 316, 316, 322, 322, 333, 333, 346, 346, 359, 359, 378, 378, 392, 392, 413, 413]}, "(0, 0, ζ)": {"ζ = 0": [0, 0, 0, 45, 51, 58, 73, 76, 87, 91, 92, 95, 103, 115, 120, 123, 124, 147, 153, 170, 171, 177, 184, 200, 212, 216, 235, 246, 258, 277, 279, 281, 286, 293, 296, 306, 314, 319, 321, 321, 346, 346, 359, 370, 381, 404, 434, 440], "ζ = 1/4*": [21, 22, 36, 46, 49, 57, 61, 82, 87, 92, 93, 96, 100, 103, 116, 123, 133, 149, 152, 171, 171, 177, 184, 200, 212, 218, 235, 246, 258, 278, 279, 281, 287, 293, 296, 306, 315, 320, 320, 321, 345, 347, 360, 370, 382, 405, 428, 445], "ζ = 1/2": [38, 39, 41, 45, 47, 58, 65, 73, 87, 91, 92, 94, 96, 103, 114, 123, 137, 149, 152, 171, 172, 178, 184, 200, 213, 220, 235, 246, 258, 278, 278, 280, 287, 292, 296, 306, 315, 320, 320, 321, 345, 348, 362, 368, 384, 406, 425, 448]}}, "density_of_states": {"bin_width_cm-1": 25, "percent_of_modes": [0, 1, 6, 14, 10, 8, 7, 6, 3, 6, 3, 6, 8, 8, 6, 4, 3, 2]}, "mean_frequency_cm-1": 216, "mean_frequency_by_element_cm-1": {"Ni": 177, "Pt": 115, "Si": 303}, "debye_temperature_of_the_mean_frequency_K": 415, "widest_gap_cm-1": 7, "branch_groups": [{"branches": 26, "range_cm-1": [0, 220], "kinetic_energy_percent": {"Pt": 66, "Ni": 20, "Si": 14}}, {"branches": 22, "range_cm-1": [227, 448], "kinetic_energy_percent": {"Si": 93}}], "zero_point_energy_meV_per_atom": 40.3, "vibrational_free_energy_meV_per_atom": {"50 K": 40, "100 K": 37, "200 K": 21, "298 K": -5, "600 K": -124, "1000 K": -342}, "vibrational_entropy_J_per_K_mol_atoms": {"50 K": 2.8, "100 K": 9.2, "200 K": 20.7, "298 K": 29.2, "600 K": 45.7, "1000 K": 58.2}, "isochoric_heat_capacity_J_per_K_mol_atoms": {"50 K": 5.9, "100 K": 12.9, "200 K": 19.9, "298 K": 22.4, "600 K": 24.3, "1000 K": 24.7}, "isochoric_specific_heat_at_298_K_J_per_g_K": 0.237, "mean_on_site_force_constant_N_per_m": {"Ni": 120, "Pt": 188, "Si": 162}, "rms_displacement_along_one_axis_at_298_K_Å": {"Ni": 0.078, "Pt": 0.068, "Si": 0.073}, "rms_displacement_along_one_axis_at_0_K_Å": {"Ni": 0.043, "Pt": 0.03, "Si": 0.048}, "rms_displacement_by_axis_at_298_K_Å": {"Ni": {"a": 0.074, "b": 0.088, "c": 0.071}, "Pt": {"a": 0.064, "b": 0.077, "c": 0.063}, "Si": {"a": 0.074, "b": 0.073, "c": 0.072}}}, "structure": {"cell": {"a": 5.475, "b": 3.542, "c": 11.809, "beta": 90.08}, "sites": [["Ni", "2e", 0.002, 0.25, 0.3491], ["Pt", "2e", 0.5013, 0.25, 0.9006], ["Pt", "2e", 0.503, 0.25, 0.4035], ["Pt", "2e", 0.9995, 0.25, 0.841], ["Si", "2e", 0.306, 0.25, 0.7001], ["Si", "2e", 0.3152, 0.25, 0.217], ["Si", "2e", 0.82, 0.25, 0.0419], ["Si", "2e", 0.8422, 0.25, 0.5395]], "relaxed_in": "r²SCAN", "starting_structure": "an ordered model of a disordered alloy, made by putting other elements into a structure from the Materials Project or the Crystallography Open Database and relaxing it with the learned potential PET-OMat"}, "ground_state": {"method": "r²SCAN", "program": "dft", "energy_above_hull_meV_per_atom": 5, "magnetic_order": "none"}, "notes_on_the_results": {"notes": ["The zone's boundary is listed only where a wave doubles the cell. The softest mode there has 85% of its kinetic energy on Pt and 12% on Si, and moves the atoms mostly along b."]}, "run_times": {"this_property": ["r²SCAN single point, 181 runs: from 14 s (16 atoms, 256 k-points) to 4.6 min (64 atoms, 64 k-points) on 16 vCPUs, summing to 4.2 h.", "phonopy, phonon spectrum and thermal properties from given force constants (16 atoms): 2 s on 4 vCPUs (AMD EPYC).", "phonopy, phonon density of states from given force constants (16 atoms): 2 s on 4 vCPUs (AMD EPYC).", "phonopy, phonon dispersion from given force constants (16 atoms): 2 s on 4 vCPUs (AMD EPYC).", "Together these used 68 vCPU-hours."]}}